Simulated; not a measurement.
{"material": "R-3 Pd₂₀Te₇(01-12) on Fddd TiGe₂(111)", "family": "joints between two conductors", "design": {"substrate": "TiGe2", "film": "Pd20Te7", "fit": 1}, "method": "One abrupt interface between two stoichiometric slabs in vacuum, at 0 K, with the film strained to the substrate. Indices are on the axes of each space group's standard setting. Each crystal was relaxed beforehand in r²SCAN+rVV10 in VASP. The learned potential PET-MAD ranked its faces and endings, and with D3 chose the arrangement, and but for magnetic metals and some other magnets set the film's thinning and inner displacements and each slab's far face, which DFT holds as they are. r²SCAN+rVV10 in our DFT code (PAW, 480 eV, dipole correction) relaxed up to 6 Å on each side of the interface, and the same atoms of each slab alone, for up to three pairs of endings. The values are those of the pair with the highest work of separation less the cost of its two cuts, which is the potential's less what the bare slabs gain in DFT.", "check_against_measurements": {"summary": "The works were compared with published values for 30 pairs. The 6 pairs of solid elements, whose values rest on estimated surface energies, were 0.27 J/m² off (root mean square), but the 24 of a metal on a carbide, nitride or boride, mostly measured as liquid drops and then raised by 28% (the median by which the solid metals' calculated surface energies exceed their liquids' measured surface tensions), were 1.3 J/m² too high on average, and their differences hardly beat predicting none (1.15 against 1.26 J/m²). The work functions of 41 faces, nearly all of elements, were 0.31 eV off, and 0.11 eV too low on average. Works between other compounds, and the distance, are unchecked. About a fifth of the library was added after this comparison: most of its magnets, ordered alloys and semimetals, every crystal of over 24 atoms, and those with Pr, Nd or a noble gas.", "properties": {"work of separation": {"bar": "missed, with an error in a change of 1.18 J/m², against a bar of 0.45 and 1.44 for predicting no change", "least_change_taken_as_resolved": "1.45 J/m²"}, "contact potential": {"bar": "missed, with an error in a change of 0.41 eV, against a bar of 0.30 and 0.82 for predicting no change", "least_change_taken_as_resolved": "0.45 eV"}}}, "warnings": ["Only those faces of Pd₂₀Te₇ that have small cells were tried, so it may have one of lower energy.", "Nothing tests how far the two crystals would react in time, or whether this interface could be grown. Other faces, endings or oxygen contents can give very different values."], "caution": "Some of these results are doubtful; see the notes after them.", "substrate": {"formula": "TiGe2", "space_group": "Fddd", "lattice_lengths_A": [5.016, 8.589, 8.74], "face": "(111)", "cells_in_the_ending": 1, "outer_planes_before_relaxing": "Ge, Ge at 1.0 Å, Ti at 1.3 Å, Ti at 2.3 Å", "on_the_relaxed_bare_face": "each element's outermost atom lies at a depth of 0.0 Å for Ge and 1.1 Å for Ti", "bare_work_function_eV": 4.46}, "film": {"formula": "Pd20Te7", "space_group": "R-3", "lattice_lengths_A": [11.879, 11.879, 11.262], "face": "(01-12)", "cells_in_the_ending": 1, "outer_planes_before_relaxing": "Pd, PdTe at 0.6 Å, Pd₃Te at 1.1 Å, Pd₂ at 1.5 Å", "on_the_relaxed_bare_face": "each element's outermost atom lies at a depth of 0.0 Å for Pd and 0.2 Å for Te", "note": "The lattice lengths are the unstrained crystal's, and the bare levels the strained film's.", "bare_work_function_eV": 4.74}, "fit": "1 cell of Pd₂₀Te₇(01-12) on 4 of TiGe₂(111), with [01-1-1] along [2-1-1], in 97.0 Å² and 153 atoms; the film is strained by +3.4% and +1.0% in the plane and −2.9% along its normal", "values": {"work_of_separation_J_per_m2": 2.52, "shortest_distance_across_A": 2.41, "contact_potential_eV": 0.27}, "standard_errors": {}, "definitions": {"work_of_separation_J_per_m2": "The energy to part the interface into two relaxed slabs, with the film still strained.", "shortest_distance_across_A": "The shortest distance between an atom of the substrate and one of the film.", "contact_potential_eV": "The film's work function less the substrate's, on the bare faces that join."}, "search": ["the learned potential PET-MAD, with D3's dispersion, relaxed 48 placings of 3 pairs of endings, and has a work of separation of 2.56 J/m² for this one", "TiGe₂ ends, before relaxing and in one cell of its face, in Ge, Ge at 1.0 Å, Ti at 1.3 Å, Ti at 2.3 Å", "Pd₂₀Te₇ ends, before relaxing and in one cell of its face, in Pd, PdTe at 0.6 Å, Pd₃Te at 1.1 Å, Pd₂ at 1.5 Å"], "other_endings": ["in the same DFT with Pd₂₀Te₇ ending in PdTe, Pd₃Te at 0.6 Å, Pd₂ at 1.1 Å, Pd₃Te at 1.5 Å, which ranks 0.38 J/m² behind: contact potential +0.33 eV and work of separation 2.07 J/m², with a bare work function of 4.79 eV for Pd₂₀Te₇ and Pd–Ge nearest across (its joined cell's furthest atom, of Pd, moved 1.88 Å; less sure, for a rearranged joined cell)", "in the same DFT with Pd₂₀Te₇ ending in PdTe, Pd₂Te at 0.3 Å, Pd₂ at 0.8 Å, Pd₃Te at 1.2 Å, which ranks 0.47 J/m² behind: contact potential +0.35 eV and work of separation 2.06 J/m², with a bare work function of 4.81 eV for Pd₂₀Te₇ and Pd–Ge nearest across (its joined cell's furthest atom, of Pd, moved 1.11 Å)"], "bonding": "shortest distance across 2.41 Å (Pd–Ge, the film's atom first); contacts within 1.17 times their covalent radii and 0.7 Å of both atoms' shortest: Pd–Ge 25.8 per nm² at 2.41–2.70 Å, Pd–Ti 9.3 per nm² at 2.71–3.21 Å", "structure": {"cell_A": [[6.238, 4.877, 0.0], [-7.417, 9.754, 0.0], [0.0, 0.0, 40.32]], "symbols": "Ge Ge Ti Ti Ge Ge Ge Ge Ti Ti Ge Ge Ge Ge Ti Ti Ge Ge Ge Ge Ti Ti Ge Ge Ge Ge Ti Ti Ge Ge Ge Ge Ti Ti Ge Ge Ge Ge Ti Ti Ge Ge Ge Ge Ti Ti Ge Ge Ge Ge Ti Ti Ge Ge Ge Ge Ti Ti Ge Ge Ge Ge Ti Ti Ge Ge Ge Ge Ti Ti Ge Ge Te Pd Te Pd Pd Pd Pd Te Pd Pd Pd Pd Te Pd Pd Pd Pd Te Pd Pd Pd Pd Te Pd Te Pd Pd Te Pd Te Pd Pd Pd Pd Te Pd Pd Pd Pd Te Pd Pd Pd Pd Te Pd Pd Pd Pd Te Pd Te Pd Pd Te Pd Te Pd Pd Pd Pd Te Pd Pd Pd Pd Te Pd Pd Pd Pd Te Pd Pd Pd Pd Te Pd Te Pd Pd", "substrate_atoms": 72, "positions_from_the_learned_potential_A": [[-2.41, 7.51, 7.35], [-0.98, 5.35, 8.0], [0.14, 7.7, 8.42], [-2.32, 9.71, 9.31], [-2.32, 7.08, 9.8], [0.13, 9.08, 10.61], [0.16, 6.47, 10.96], [-2.36, 8.44, 11.97], [-2.37, 5.82, 12.25], [0.12, 7.77, 13.22], [0.05, 5.19, 13.57], [-2.47, 7.07, 14.52], [-1.13, 9.31, 14.88], [0.05, 6.49, 15.87], [1.34, 8.7, 16.17], [-2.34, 5.73, 17.05], [-1.51, 8.12, 17.47], [-0.02, 5.72, 18.54], [-1.15, 12.39, 7.35], [0.29, 10.23, 8.0], [-4.84, 7.7, 8.42], [-7.29, 9.71, 9.31], [-1.06, 11.96, 9.8], [-4.84, 9.08, 10.61], [-4.82, 6.47, 10.96], [-1.09, 13.32, 11.97], [-1.1, 10.7, 12.25], [-4.85, 7.75, 13.22], [1.3, 10.06, 13.64], [-1.23, 11.92, 14.5], [-6.12, 9.29, 14.85], [-4.83, 6.38, 16.05], [-3.73, 8.71, 16.1], [-1.27, 10.65, 17.05], [-0.06, 12.91, 17.43], [0.56, 9.6, 18.55], [1.3, 2.63, 7.35], [-4.68, 10.23, 8.0], [-3.57, 12.58, 8.42], [1.39, 4.83, 9.31], [1.39, 2.21, 9.8], [3.84, 4.21, 10.61], [-3.55, 11.34, 10.96], [1.35, 3.56, 11.97], [-6.08, 10.7, 12.25], [-3.6, 12.62, 13.22], [-3.68, 10.07, 13.63], [1.24, 2.19, 14.51], [2.58, 4.43, 14.85], [-3.66, 11.3, 16.12], [-2.39, 13.61, 16.06], [-6.17, 10.62, 17.05], [2.22, 3.23, 17.45], [-2.95, 11.02, 19.02], [2.56, 7.51, 7.35], [4.0, 5.35, 8.0], [-1.13, 2.83, 8.42], [-3.58, 4.83, 9.31], [2.65, 7.08, 9.8], [-1.13, 4.21, 10.61], [-1.11, 1.59, 10.96], [2.62, 8.44, 11.97], [2.61, 5.82, 12.25], [-1.15, 2.88, 13.22], [5.02, 5.19, 13.61], [2.55, 7.07, 14.52], [-2.4, 4.43, 14.86], [-1.18, 1.57, 16.04], [0.02, 3.89, 16.06], [2.48, 5.81, 17.0], [3.74, 8.08, 17.55], [4.55, 4.5, 18.47], [-2.81, 4.5, 32.97], [0.66, 8.79, 32.46], [1.05, 1.78, 32.63], [-1.3, 6.68, 32.39], [-1.68, 14.19, 32.38], [-5.15, 9.12, 32.22], [3.92, 6.68, 32.0], [-2.55, 8.95, 32.22], [2.53, 3.97, 31.78], [-0.92, 10.98, 31.59], [-0.38, 3.97, 31.86], [-4.04, 6.52, 31.6], [1.24, 6.24, 31.63], [-0.05, 1.16, 30.23], [2.53, 8.6, 30.52], [-4.68, 11.21, 30.5], [-0.79, 8.54, 30.11], [-2.72, 12.94, 30.44], [-1.73, 5.68, 29.92], [-0.09, 13.04, 30.0], [-3.56, 8.65, 29.72], [3.42, 5.42, 29.5], [0.91, 10.52, 29.53], [1.07, 3.66, 29.42], [-1.55, 3.03, 29.17], [-1.91, 10.91, 28.88], [0.98, 6.71, 29.02], [-5.6, 10.02, 28.25], [5.46, 4.35, 27.95], [-1.75, 7.33, 27.93], [-4.16, 12.27, 27.91], [2.76, 9.3, 27.84], [-0.65, 4.84, 27.48], [-5.44, 7.27, 27.44], [2.0, 4.83, 27.19], [-0.18, 9.44, 27.21], [3.99, 6.68, 26.96], [-3.36, 9.32, 26.96], [0.67, 2.3, 26.82], [-1.81, 11.72, 26.33], [-3.1, 6.53, 25.83], [-6.5, 9.26, 25.7], [-0.19, 7.02, 25.7], [3.98, 4.27, 25.46], [1.8, 8.87, 25.47], [-4.41, 11.31, 25.22], [-1.79, 3.98, 25.18], [1.04, 4.4, 24.81], [0.54, 11.19, 24.76], [-0.69, 1.49, 24.73], [-1.66, 9.34, 24.71], [-4.23, 8.57, 24.39], [2.73, 6.64, 24.24], [-1.69, 12.62, 23.65], [-0.89, 5.82, 23.45], [-3.5, 5.3, 23.25], [3.08, 2.96, 22.97], [0.46, 8.26, 23.21], [-6.02, 10.19, 23.14], [-3.61, 10.4, 21.52], [-1.42, 3.28, 22.53], [-0.97, 10.38, 22.29], [4.64, 5.3, 22.46], [-5.28, 7.45, 22.12], [1.41, 4.89, 22.18], [-2.45, 7.9, 22.42], [2.46, 7.3, 21.62], [2.11, 1.75, 19.52], [-2.0, 4.61, 19.74], [-2.93, 13.0, 20.55], [1.33, 9.65, 20.89], [-6.71, 9.37, 20.78], [-0.3, 6.72, 20.86], [-4.55, 8.94, 18.98], [-1.59, 9.06, 19.84], [4.27, 6.58, 19.66], [-3.31, 6.86, 20.16], [2.18, 4.69, 19.53], [0.15, 3.17, 20.47], [-0.42, 11.69, 19.65], [1.7, 7.49, 18.99]], "relaxed_positions_A": [[-2.41, 7.51, 7.35], [-0.98, 5.35, 8.0], [0.14, 7.7, 8.42], [-2.32, 9.71, 9.31], [-2.32, 7.08, 9.8], [0.13, 9.08, 10.61], [0.16, 6.47, 10.96], [-2.36, 8.44, 11.97], [-2.37, 5.82, 12.25], [0.1, 7.77, 13.22], [0.07, 5.2, 13.57], [-2.47, 7.09, 14.52], [-1.15, 9.34, 14.88], [0.05, 6.51, 15.84], [1.33, 8.72, 16.19], [-2.31, 5.75, 17.03], [-1.54, 8.13, 17.5], [0.02, 5.84, 18.5], [-1.15, 12.39, 7.35], [0.29, 10.23, 8.0], [-4.84, 7.7, 8.42], [-7.29, 9.71, 9.31], [-1.06, 11.96, 9.8], [-4.84, 9.08, 10.61], [-4.82, 6.47, 10.96], [-1.09, 13.32, 11.97], [-1.1, 10.7, 12.25], [-4.86, 7.75, 13.24], [1.31, 10.07, 13.66], [-1.22, 11.94, 14.53], [-6.13, 9.31, 14.87], [-4.84, 6.4, 16.1], [-3.73, 8.73, 16.1], [-1.26, 10.67, 17.09], [-0.03, 12.95, 17.49], [0.52, 9.6, 18.6], [1.3, 2.63, 7.35], [-4.68, 10.23, 8.0], [-3.57, 12.58, 8.42], [1.39, 4.83, 9.31], [1.39, 2.21, 9.8], [3.84, 4.21, 10.61], [-3.55, 11.34, 10.96], [1.35, 3.56, 11.97], [-6.08, 10.7, 12.25], [-3.6, 12.63, 13.23], [-3.65, 10.08, 13.65], [1.26, 2.2, 14.54], [2.56, 4.46, 14.85], [-3.67, 11.33, 16.18], [-2.4, 13.63, 16.09], [-6.15, 10.63, 17.05], [2.2, 3.27, 17.5], [-2.97, 11.06, 19.06], [2.56, 7.51, 7.35], [4.0, 5.35, 8.0], [-1.13, 2.83, 8.42], [-3.58, 4.83, 9.31], [2.65, 7.08, 9.8], [-1.13, 4.21, 10.61], [-1.11, 1.59, 10.96], [2.62, 8.44, 11.97], [2.61, 5.82, 12.25], [-1.14, 2.89, 13.25], [5.04, 5.2, 13.62], [2.57, 7.09, 14.53], [-2.42, 4.46, 14.85], [-1.17, 1.58, 16.07], [0.02, 3.92, 16.06], [2.48, 5.82, 17.01], [3.84, 8.11, 17.57], [4.53, 4.59, 18.48], [-2.81, 4.52, 33.03], [0.66, 8.81, 32.52], [1.05, 1.8, 32.69], [-1.3, 6.7, 32.45], [-1.68, 14.21, 32.44], [-5.15, 9.14, 32.29], [3.92, 6.7, 32.06], [-2.55, 8.97, 32.28], [2.54, 3.99, 31.84], [-0.92, 11.0, 31.66], [-0.38, 3.99, 31.93], [-4.04, 6.54, 31.66], [1.24, 6.26, 31.69], [-0.04, 1.18, 30.29], [2.54, 8.62, 30.58], [-4.67, 11.23, 30.56], [-0.79, 8.56, 30.17], [-2.72, 12.97, 30.51], [-1.73, 5.7, 29.98], [-0.08, 13.06, 30.06], [-3.55, 8.67, 29.79], [3.42, 5.44, 29.57], [0.91, 10.54, 29.59], [1.07, 3.68, 29.48], [-1.55, 3.05, 29.23], [-1.9, 10.93, 28.94], [0.98, 6.73, 29.09], [-5.6, 10.04, 28.32], [5.47, 4.38, 28.02], [-1.75, 7.35, 27.99], [-4.16, 12.29, 27.97], [2.77, 9.33, 27.91], [-0.65, 4.86, 27.54], [-5.44, 7.29, 27.51], [2.0, 4.86, 27.26], [-0.18, 9.46, 27.27], [3.99, 6.7, 27.03], [-3.36, 9.34, 27.02], [0.67, 2.32, 26.89], [-1.81, 11.75, 26.4], [-3.1, 6.55, 25.9], [-6.49, 9.28, 25.77], [-0.18, 7.04, 25.76], [3.98, 4.29, 25.52], [1.8, 8.89, 25.53], [-4.41, 11.33, 25.28], [-1.78, 4.0, 25.25], [1.04, 4.43, 24.88], [0.54, 11.21, 24.82], [-0.68, 1.51, 24.8], [-1.66, 9.36, 24.77], [-4.22, 8.6, 24.46], [2.74, 6.65, 24.26], [-1.69, 12.65, 23.68], [-0.9, 5.85, 23.51], [-3.52, 5.3, 23.28], [3.1, 2.99, 23.06], [0.45, 8.22, 23.27], [-5.97, 10.23, 23.19], [-3.6, 10.46, 21.55], [-1.49, 3.31, 22.56], [-0.97, 10.4, 22.4], [4.7, 5.32, 22.49], [-5.23, 7.46, 22.15], [1.39, 4.96, 22.26], [-2.42, 7.97, 22.44], [2.45, 7.33, 21.64], [2.06, 1.75, 19.53], [-1.9, 4.63, 19.72], [-2.94, 13.06, 20.57], [1.26, 9.63, 20.95], [-6.72, 9.37, 20.86], [-0.26, 6.8, 20.82], [-4.5, 8.94, 19.06], [-1.64, 9.07, 19.85], [4.36, 6.65, 19.74], [-3.31, 6.82, 20.25], [2.19, 4.81, 19.59], [0.2, 3.24, 20.6], [-0.42, 11.69, 19.68], [1.8, 7.59, 18.96]], "largest_force_eV_per_A": 0.037}, "notes_on_the_results": {"warnings": ["The joined cell has rearranged, moving an atom of Ge in TiGe₂ by 1.4 Å and an atom of Pd in Pd₂₀Te₇ by 1.8 Å, and another search could end elsewhere.", "Alone, the slab of Pd₂₀Te₇ has rearranged, moving an atom of Pd by 1.4 Å. Its bare levels are that slab's, and the work is measured against it.", "In the joined cell, through much of the slab of Pd₂₀Te₇, some distances between neighbours have changed by about 0.4 Å beyond any strain, so it may no longer have the structure that is named."]}, "run_times": ["structure search with the learned potential PET-MAD and D3 (153 atoms): 488 s on 16 vCPUs (Intel Xeon).", "r²SCAN+rVV10 relaxation of a slab in our DFT code, 7 runs (72 to 153 atoms): 65 to 772 s each on 16 vCPUs (AMD EPYC).", "r²SCAN+rVV10 single point of a slab in our DFT code, 3 runs (153 atoms): 325 to 698 s each on 60 vCPUs (Intel Xeon).", "r²SCAN+rVV10 single point of a slab in our DFT code, 4 runs (72 to 81 atoms): 75 to 230 s each on 16 vCPUs (AMD EPYC)."]}